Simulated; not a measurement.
{"formula": "FeRh2IrO8", "space_group": "Cmmm", "property": "orbital make-up of the electronic states", "method": {"name": "r²SCAN+U (U = 2.5 eV on Fe), with Löwdin's projections of the states", "program": "our DFT code", "known_error": "In our tests on eleven compounds of Cr to Ni, VASP's U, which acts on other orbitals than our DFT code's, gave the d states 1 to 9 points more of the valence edge, in one made the lowest empty state another band's, and moved the d states' centre up by up to 0.4 eV and the anion's p down by up to 0.6 in the five where those were compared, while another choice of orbitals often changes a share by 10 to 60% of itself."}, "notes": ["Our DFT code projects the states on free atoms' orbitals, made orthogonal by Löwdin's method, and our own script averages over energy, so counts and shares are approximate.", "A shell's centre is the mean energy of the middle 80% of its filled states, over all its element's atoms, and its marks are the means around their 10% and 90% points. Its count includes its share of the bonds, so a formally empty shell has one too.", "What a shell has below the lowest energy that is counted, as in the 2s bands of N, O and F, is left out, so its count can be short.", "Energies are from the Fermi level, and states are counted down to −12 eV. A shell may have gaps between its marks, so its centre is a mean and needn't be a level. Weight in a distant band can pull a mark far out, and the centre too.", "The U lowers the filled states of the shell that it acts on and raises the empty ones, so these figures depend on its size.", "Densities of states are of both spins, and are converged to about 5%, except beside narrow peaks and in dips. Those at the Fermi level are averaged over about 0.1 eV, so beside a steep edge they take in its tail.", "The rest of the states lies in shells that aren't named, such as most elements' outer s, or in no orbital, as between the atoms. Most metals' empty p shells aren't projected on, so their neighbours' counts and shares take in part of that weight.", "These states are calculated without spin–orbit coupling, which would split Ir 5d.", "The remaining notes are on the crystal's structure and ground state.", "r²SCAN+U can choose the wrong magnetic order, or give one to a crystal that really has none."], "caution": "The crystal's structure or ground state is in some doubt; see the notes after the results.", "structure": {"cell": {"a": 6.365, "b": 6.375, "c": 6.189}, "sites": [["Fe", "2a", 0, 0, 0], ["Rh", "4l", 0, 0.5, 0.2488], ["Ir", "2d", 0, 0, 0.5], ["O", "4g", 0.3084, 0, 0], ["O", "4h", 0.3014, 0, 0.5], ["O", "8n", 0, 0.1942, 0.2533]], "relaxed_in": "r²SCAN+U (U = 2.5 eV on Fe)", "starting_structure": "a calculated one from the Alexandria database"}, "values": {"filled_shells": {"Fe 3d": {"electrons_per_atom": 5.6, "centre_eV": -6.3, "lower_mark_eV": -8.0, "upper_mark_eV": -2.3}, "Rh 4d": {"electrons_per_atom": 7.0, "centre_eV": -3.47, "lower_mark_eV": -7.3, "upper_mark_eV": -0.7}, "Ir 5d": {"electrons_per_atom": 6.4, "centre_eV": -4.28, "lower_mark_eV": -7.8, "upper_mark_eV": -0.7}, "O 2p": {"electrons_per_atom": 4.9, "centre_eV": -4.39, "lower_mark_eV": -7.5, "upper_mark_eV": -1.3}}, "states_at_the_fermi_level_per_eV_per_atom": 0.41, "mean_states_per_eV_per_atom_in_ranges_from_the_fermi_level": {"−1.5 to 0 eV": 0.6, "−0.3 to 0 eV": 0.42, "0 to 0.3 eV": 0.52, "0 to 1.5 eV": 0.22}, "shares_at_the_fermi_level_percent": {"O 2p": 49, "Rh 4d": 24, "Ir 5d": 22, "Fe 3d": 3, "the rest": 2}, "states_at_the_fermi_level_per_eV_per_atom_of_its_element": {"Fe 3d": 0.13, "Rh 4d": 0.6, "Ir 5d": 1.07, "O 2p": 0.3}}, "ground_state": {"method": "r²SCAN+U", "program": "our DFT code", "energy_above_hull_meV_per_atom": 23, "magnetic_order": "antiferromagnetic"}, "notes_on_the_results": {"notes": ["Within 1.5 eV of the Fermi level the density of states, per eV and atom and averaged over about 0.1 eV, is highest (0.86) at −1.30 eV. Unaveraged, it is under 0.002, as in a gap or a very light band, from about +0.93 to +1.48 eV.", "The remaining notes are on the crystal's structure and ground state.", "The electrons with a U may settle in several states, and this is the lowest that a search found in this cell.", "The crystal comes out as a metal with its U, which suits insulators: a U favours moments, and an order of charges or orbitals that would open a gap can be missed."]}, "run_times": {"this_property": ["Our DFT code, r²SCAN+U single point with density of states (24 atoms, 7×7×7 k-mesh, 12×12×12 k-mesh for the density of states, spin-polarised): 97 s on 16 vCPUs (AMD EPYC)."]}}